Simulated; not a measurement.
{"formula": "Zr10Ga3Sb3", "space_group": "P-62m", "property": "plasma frequency and Fermi velocity", "method": {"name": "r²SCAN", "program": "The DFT code and BoltzTraP2 26.3.1", "known_error": "In our tests on 28 metals, its plasma frequencies missed the measured ones by 13% in the median and were mostly too high, most of all in the magnets Fe and FeSn, at 1.7 and 2.6 times the measured."}, "notes": ["BoltzTraP2 interpolated the bands from 360 irreducible k-points. The sums over the Fermi surface are at 300 K, without spin–orbit coupling. The plasma frequency is Drude's, unscreened. All electrons are taken to have one mean free path λ, which isn't calculated. Correlations that make electrons heavier are left out."], "structure": {"cell": {"a": 8.319, "c": 5.71}, "sites": [["Zr", "3f", 0.2524, 0, 0], ["Zr", "3g", 0.7531, 0, 0.5], ["Zr", "4h", "1/3", "2/3", 0.2426], ["Ga", "3f", 0.6134, 0, 0], ["Sb", "3g", 0.3944, 0, 0.5]], "relaxed_in": "r²SCAN", "starting_structure": "a calculated one from the Materials Project"}, "values": {"plasma_frequency_eV": 2.41, "rms_fermi_velocity_1e5_m_per_s": 3.25, "resistivity_times_mean_free_path_1e-16_ohm_m2": 29.3, "lowest_plasma_frequency_eV": 2.12, "highest_plasma_frequency_eV": 2.89, "resistivity_times_mean_free_path_along_best_axis_1e-16_ohm_m2": 22.1, "resistivity_times_mean_free_path_along_worst_axis_1e-16_ohm_m2": 35.0}, "ground_state": {"method": "r²SCAN", "program": "dft", "energy_above_hull_meV_per_atom": 23, "magnetic_order": "none"}, "notes_on_the_results": {"notes": ["The plasma frequency is 2.12 eV in the ab plane and 2.89 along c, with a root mean square of 2.41. On their own k-mesh, these sums have 0.45 states per eV and atom at the Fermi level.", "The resistivity times λ is 35.0 × 10⁻¹⁶ Ω m² in the ab plane and 22.1 along c, with a harmonic mean of 29.3."]}, "run_times": {"this_property": ["r²SCAN single point with band energies, 7 runs (16 atoms, 175 k-points): from 13 s (bands at 35 k-points) to 54 s (bands at 320 k-points) on 16 vCPUs (AMD EPYC), summing to 4.5 min.", "BoltzTraP2, band interpolation and Boltzmann transport, 4 runs (16 atoms, 9 bands): from 3 s (70 irreducible k-points) to 4 s (360 irreducible k-points) on 4 vCPUs (AMD EPYC), summing to 15 s.", "Together these used 74 vCPU-minutes."]}}